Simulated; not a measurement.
{"formula": "Sc5ZnIn4", "space_group": "P4/mmm", "property": "electric field gradients and quadrupole couplings", "method": {"name": "r²SCAN", "program": "dft", "known_error": "In our tests on 74 crystals, none a known magnet or with a U, 83 quadrupole couplings lay typically 10% from the measured ones, but small ones can be far off, and in four salts with nearly degenerate d orbitals Fe's Mössbauer splittings were mostly 1.6 to 3 times too large."}, "notes": ["The gradients are for atoms at rest. Vzz is the tensor's principal value of largest size. A coupling is the size of eQVzz/h, for the isotope's tabulated quadrupole moment Q (Stone, IAEA, INDC(NDS)-0833, 2021). A site's number counts its element's sites in the structure's order.", "Spin–orbit coupling is left out, which can move the gradients at and beside In. In our tests it moved some heavy elements' by next to nothing, and Bi's in Bi₂Se₃ by over half.", "The gradients are those of the magnetic state, whose order, uneven filling of the orbitals or slight distortion can give a site a gradient or an asymmetry that the structure's symmetry forbids. Where it makes a site's atoms differ, the largest is given. An NQR line leaves out the hyperfine field of that order, which would split it.", "The remaining notes are on the crystal's structure and ground state.", "r²SCAN can give a metal moments that are too large, or that the real one lacks, and can choose the wrong order."], "caution": "Some of these results are doubtful; see the notes after them.", "structure": {"cell": {"a": 3.306, "c": 19.715}, "sites": [["Sc", "1a", 0, 0, 0], ["Sc", "2g", 0, 0, 0.2099], ["Sc", "2g", 0, 0, 0.416], ["Zn", "1d", 0.5, 0.5, 0.5], ["In", "2h", 0.5, 0.5, 0.1051], ["In", "2h", 0.5, 0.5, 0.314]], "relaxed_in": "r²SCAN", "starting_structure": "a calculated one from the Alexandria database"}, "values": {"sites": {"Sc1": {"Vzz_1e21_V_per_m2": 1.27, "asymmetry": 0.0, "isotope": "45Sc", "quadrupole_coupling_size_MHz": 6.76, "highest_NQR_line_MHz": 1.45}, "Sc2": {"Vzz_1e21_V_per_m2": 1.28, "asymmetry": 0.0, "isotope": "45Sc", "quadrupole_coupling_size_MHz": 6.81, "highest_NQR_line_MHz": 1.46}, "Sc3": {"Vzz_1e21_V_per_m2": 1.01, "asymmetry": 0.0, "isotope": "45Sc", "quadrupole_coupling_size_MHz": 5.38, "highest_NQR_line_MHz": 1.15}, "Zn": {"Vzz_1e21_V_per_m2": 3.2, "asymmetry": 0.0, "isotope": "67Zn", "quadrupole_coupling_size_MHz": 9.43, "highest_NQR_line_MHz": 2.83}, "In1": {"Vzz_1e21_V_per_m2": -9.67, "asymmetry": 0.0, "Vzz_axis": "along c", "isotope": "115In", "quadrupole_coupling_size_MHz": 181, "highest_NQR_line_MHz": 30.1}, "In2": {"Vzz_1e21_V_per_m2": -7.56, "asymmetry": 0.0, "Vzz_axis": "along c", "isotope": "115In", "quadrupole_coupling_size_MHz": 141, "highest_NQR_line_MHz": 23.5}}}, "ground_state": {"method": "r²SCAN", "program": "dft", "energy_above_hull_meV_per_atom": 11, "magnetic_order": "antiferromagnetic", "kind_of_order_is_decided_in_this_method": false}, "notes_on_the_results": {"notes": ["By Löwdin's projections, In1's p orbital along the axis of Vzz holds 0.98 electrons, and the two across it 0.78 each on average; In2's p orbital along the axis of Vzz holds 1.01 electrons, and the two across it 0.80 each on average. These counts move charge from anions to cations, so they compare only between sites with like neighbours, and to about 0.03 electron. In our tests such counts followed large changes of a gradient, but not always those of about 10%.", "At Sc1, Sc2, Sc3 and Zn, a coarser mesh of k-points may change the gradient by up to a quarter, or by 0.04 × 10²¹ V/m² where it is small.", "The remaining notes are on the crystal's structure and ground state.", "The magnetic order is undecided, since the lowest states are too close to rank with confidence."]}, "run_times": {"this_property": ["r²SCAN single point with electric field gradients, 2 runs (20 atoms, spin-polarised): 34 s (242 k-points) and 71 s (450 k-points) on 16 vCPUs (AMD EPYC).", "r²SCAN single point (20 atoms, 242 k-points, spin-polarised): 53 s on 16 vCPUs (AMD EPYC).", "Together these used 42 vCPU-minutes."]}}